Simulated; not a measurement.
{"formula": "La2Ag3Ga4Al", "space_group": "P-4m2", "property": "relaxed structure and formation energy", "method": {"name": "r²SCAN", "program": "dft", "known_error": "On alloys and other crystals with few anions or none in our tests, it missed measured formation enthalpies by 0.05 eV per atom and volumes by 1.5% on average. Its competing phases and elements may have used any of our builds. Put on one zero, their energies agreed within 0.13 meV per atom in nine of ten, but about one magnetic run in fifty ended in another state."}, "notes": ["A learned potential took the relaxation's first steps, and DFT finished it. No distortion of lower symmetry was looked for, except any that an order of spins or orbitals brings, so the crystal may be unstable against one.", "The hull is built from a list of measured and predicted phases of these elements, in the same method. Most of those were relaxed by a learned potential and then loosely by DFT, which in a few left the potential's cell as it was.", "In our tests the cohesive energies of 22 transition metals missed by 0.4 eV per atom on average, and a compound carries its elements' errors in proportion.", "The states at the Fermi level are averaged over about 0.1 eV.", "A label such as Ag1 counts that element's sites, in the structure's order.", "The formation energy is relative to double hcp La, fcc Ag, α-Ga and fcc Al.", "Our list of phases has no other structure of this formula, so none was compared."], "values": {"formation_energy_eV_per_atom": -0.48, "energy_above_hull_meV_per_atom": 51, "cohesive_energy_eV_per_atom": 3.62, "band_gap_eV": 0.0, "states_at_fermi_level_per_eV_per_atom": 0.4, "unenhanced_sommerfeld_coefficient_mJ_per_K2_per_mol_of_atoms": 0.94, "density_g_per_cm3": 7.2, "volume_Å3_per_atom": 20.93, "magnetic_order": "none", "dimensions_of_bonding": 3, "is_polar": false, "nearest_neighbours_Å": {"Ag–Ga": 2.55, "Ga–Al": 2.65, "La–Ga": 3.33}, "neighbours": {"La": "8 Ga (4 at 3.33 and 4 at 3.51 Å), 6 Ag (4 at 3.34 and 2 at 3.51 Å) and 2 Al at 3.51 Å", "Ag1": "4 Ga at 2.65 Å, 4 Al at 3.08 Å and 4 La at 3.51 Å [distorted cuboctahedron]", "Ag2": "5 Ga (1 at 2.55 and 4 at 2.62 Å) and 4 La at 3.34 Å", "Ga1 and Ga2": "4 Ag at 2.62 Å, 4 Ga at 3.08 Å and 4 La at 3.51 Å [distorted cuboctahedron]", "Ga3": "3 Ag (1 at 2.55 and 2 at 2.65 Å), 2 Al at 2.65 Å and 4 La at 3.33 Å", "Al": "4 Ga at 2.65 Å, 4 Ag at 3.08 Å and 4 La at 3.51 Å [distorted cuboctahedron]"}, "lowest_mixture_of_other_formulas": [{"formula": "LaAgGa2Al", "space_group": "I-4m2", "share_of_atoms": 0.5, "formation_energy_eV_per_atom": -0.57, "structure_is_from": "Alexandria"}, {"formula": "LaGa2", "space_group": "P6/mmm", "share_of_atoms": 0.3, "formation_energy_eV_per_atom": -0.819, "structure_is_from": "the Materials Project"}, {"formula": "Ag", "share_of_atoms": 0.2}], "energy_above_that_mixture_meV_per_atom": 51}, "structure": {"cell": {"a": 4.359, "c": 11.012}, "sites": [["La", "2g", 0, 0.5, 0.25], ["Ag", "1a", 0, 0, 0], ["Ag", "2g", 0, 0.5, 0.6324], ["Ga", "1c", 0.5, 0.5, 0.5], ["Ga", "1d", 0, 0, 0.5], ["Ga", "2g", 0, 0.5, 0.8637], ["Al", "1b", 0.5, 0.5, 0]], "relaxed_in": "r²SCAN", "before_relaxation": {"source": "a calculated one from the Alexandria database", "space_group": "P-4m2", "cell": {"a": 4.38, "c": 11.129}, "sites": [["La", "2g", 0, 0.5, 0.2492], ["Ag", "1a", 0, 0, 0], ["Ag", "2g", 0, 0.5, 0.6338], ["Ga", "1c", 0.5, 0.5, 0.5], ["Ga", "1d", 0, 0, 0.5], ["Ga", "2g", 0, 0.5, 0.8636], ["Al", "1b", 0.5, 0.5, 0]]}}, "notes_on_the_results": {"notes": ["No lower state came from starting with parallel or opposed spins."]}, "run_times": {"relaxation_and_ground_state": ["The learned potential PET-MAD, first guess at the structure, which DFT may not use (10 atoms): 10 s on 4 vCPUs (Intel Xeon).", "r²SCAN single point, 9 runs: from 14 s (10 atoms, 144 k-points, light settings) to 54 s (20 atoms, 72 k-points, spin-polarised, light settings) on 4 vCPUs, summing to 4.9 min.", "r²SCAN single point, 2 runs (20 atoms, 72 k-points, spin-polarised, light settings): 23 s each on 16 vCPUs (AMD EPYC).", "r²SCAN relaxation (10 atoms, 196 k-points, 6 steps): 13 s on 16 vCPUs (AMD EPYC).", "r²SCAN single point with band energies (10 atoms, 256 k-points, bands at 121 k-points): 15 s on 16 vCPUs (AMD EPYC).", "Together these used 40 vCPU-minutes."]}}